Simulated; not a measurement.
{"formula": "KNp2Se6", "space_group": "Immm", "property": "band gap", "method": {"name": "HSE06, without phonons or spin–orbit coupling", "program": "The DFT code, with its own PAW data", "known_error": "We have no test on such magnets, and in our tests on four magnetic dioxides of actinides HSE06 missed the measured gap by 0.3 eV on average."}, "notes": ["HSE06 with spin–orbit coupling isn't set up here for magnets.", "Spin–orbit coupling, which is left out, splits a partly filled f shell, and may change this gap markedly.", "The remaining notes are on the crystal's structure and ground state.", "A partly filled 5f shell has several states in r²SCAN, and a calculation can end in one that is up to 0.1 eV per atom above the lowest, with another gap and another ranking of the magnetic orders.", "The ground state's moments on neptunium are the spins alone, without the orbital moments that spin–orbit coupling brings. The real moments on neptunium, and their order, may be quite different, or they may vanish.", "r²SCAN puts the filled 5f levels of neptunium too high and the empty ones too low, which can close a gap, and then makes its magnetic order unreliable.", "r²SCAN+rVV10 can give a metal moments that are too large, or that the real one lacks, and can choose the wrong order."], "caution": "The crystal's structure or ground state is in some doubt; see the notes after the results.", "values": {"band_gap_eV": 0.25, "gap_type": null, "least_direct_gap_eV": null, "band_gap_with_spin_orbit_eV": null}, "structure": {"cell": {"a": 4.155, "b": 5.699, "c": 21.172}, "sites": [["K", "2a", 0, 0, 0], ["Np", "4j", 0.5, 0, 0.3162], ["Se", "4i", 0, 0, 0.2205], ["Se", "8l", 0, 0.2081, 0.4]], "relaxed_in": "r²SCAN+rVV10", "starting_structure": "a measured one from the Crystallography Open Database"}, "ground_state": {"method": "r²SCAN+rVV10", "program": "dft", "energy_above_hull_meV_per_atom": 0, "band_gap_eV": 0.0, "band_gap_with_spin_orbit_eV": 0.0, "magnetic_order": "ferromagnetic", "kind_of_order_is_decided_in_this_method": false}, "notes_on_the_results": {"notes": ["By itself the majority spin has a gap of 0.25 eV, and the minority spin one of 1.55.", "The band edges were sought over the whole zone, but the least direct gap wasn't.", "HSE06's state is the lowest that the DFT code found in a search among other orbitals, spin states and valences, in the ground state's cell and magnetic order.", "It lies 4.7 meV per atom below the state that HSE06 reaches without a search, which has no gap.", "Atoms of Np whose moments are alike in size in r²SCAN+rVV10, at about 3.43 μB, have from 3.24 to 3.79 μB in it.", "Its electrons have less symmetry than the structure, which wasn't relaxed in that state.", "A distortion would probably widen the gap.", "The search can miss a lower state, and doesn't try orders of the charges or orbitals that need a larger cell.", "The gap is from a k-mesh of 64 points, and is 1% narrower on one of 242.", "The remaining notes are on the crystal's structure and ground state.", "The magnetic order is undecided, since an order that lay near or below parallel spins in rougher runs has no final run on this structure.", "A distortion to a lower symmetry shifts atoms by up to 0.03 Å, which is averaged out in the structure that is given."]}, "run_times": {"this_property": ["HSE06 single point (9 atoms, 64 k-points, spin-polarised): 53 s on 16 vCPUs (Intel Xeon).", "HSE06 search for a lower state of the electrons (9 atoms, 64 k-points, spin-polarised): 15 min on 16 vCPUs (Intel Xeon).", "HSE06 single point with a search for the band edges (9 atoms, 64 k-points, spin-polarised): 77 s on 16 vCPUs (Intel Xeon).", "HSE06 single point with a search for the band edges, on a denser k-mesh (9 atoms, 242 k-points, spin-polarised): 6.0 min on 16 vCPUs (Intel Xeon).", "Together these used 6.2 vCPU-hours."]}}